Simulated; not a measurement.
{"formula": "WSe2", "space_group": "P-6m2", "property": "Raman spectrum", "method": {"name": "harmonic modes at Γ, from force constants by displacements in r²SCAN+rVV10, and Born charges and Raman tensors by perturbation theory in r²SCAN, with Placzek's formula for a powder's areas at 532 nm and 300 K, off resonance", "program": "The DFT code, with our own scripts for the modes, their symmetries and their areas", "known_error": "In our tests on 40 insulators, half of 110 measured Raman lines were met within 1.4%, and nine in ten within 7%; the line of largest area was the one that is measured strongest in 8 of 10 crystals (whose spectra we took from memory), and no efficiency was set against a measured one."}, "notes": ["Strongest means of largest area. Widths aren't calculated, and a narrow line may stand taller.", "Only a few kinds of bond are examined in naming a mode's motion, so it may also stretch others.", "Polar modes are given at their transverse frequencies, with only the Raman area that is scattered within about 15 cm⁻¹ of those. Their longitudinal and oblique waves scatter at other frequencies, and are left out of the lines, the total and the shares.", "Stability away from Γ wasn't calculated.", "The values leave out spin–orbit coupling.", "The remaining notes are on the crystal's structure and ground state.", "The gap in r²SCAN+rVV10 is typically 20 to 30% too narrow, by our tests."], "caution": "Some of these results are doubtful; see the notes after them.", "values": {"lines_allowed_by_symmetry": 12, "strongest_line_cm-1": 254, "strongest_line_percent_of_area": 67, "strongest_line_efficiency_1e-9_per_cm_per_sr": 2000, "total_efficiency_1e-9_per_cm_per_sr": 2900, "lines": [{"frequency_cm-1": 4, "symmetry": "E″", "area_percent_of_strongest": null, "kinetic_energy_and_motion": "W 54%, Se 46%"}, {"frequency_cm-1": 19, "symmetry": "E′", "area_percent_of_strongest": null, "kinetic_energy_and_motion": "W 54%, Se 46%"}, {"frequency_cm-1": 29, "symmetry": "A1′", "area_percent_of_strongest": null, "kinetic_energy_and_motion": "W 54%, Se 46%"}, {"frequency_cm-1": 174, "symmetry": "E″", "area_percent_of_strongest": "<1", "kinetic_energy_and_motion": "Se 100%"}, {"frequency_cm-1": 175, "symmetry": "E′", "area_percent_of_strongest": "<1", "kinetic_energy_and_motion": "Se 100%"}, {"frequency_cm-1": 176, "symmetry": "E″", "area_percent_of_strongest": "<1", "kinetic_energy_and_motion": "Se 100%"}, {"frequency_cm-1": 248, "symmetry": "E′", "area_percent_of_strongest": 26, "kinetic_energy_and_motion": "Se 54%, W 46%; stretches W–Se"}, {"frequency_cm-1": 248, "symmetry": "E″", "area_percent_of_strongest": "<1", "kinetic_energy_and_motion": "Se 54%, W 46%; stretches W–Se"}, {"frequency_cm-1": 248, "symmetry": "E′", "area_percent_of_strongest": 20, "kinetic_energy_and_motion": "Se 54%, W 46%; stretches W–Se"}, {"frequency_cm-1": 252, "symmetry": "A1′", "area_percent_of_strongest": 1, "kinetic_energy_and_motion": "Se 100%; stretches W–Se"}, {"frequency_cm-1": 254, "symmetry": "A1′", "area_percent_of_strongest": 100, "kinetic_energy_and_motion": "Se 100%; stretches W–Se"}, {"frequency_cm-1": 310, "symmetry": "A1′", "area_percent_of_strongest": "<1", "kinetic_energy_and_motion": "Se 54%, W 46%; stretches W–Se"}], "optical_modes_by_where_symmetry_allows_them": {"Raman": "4A1′ + 4E″", "infrared": "4A2″", "Raman and infrared": "4E′"}, "mean_electronic_permittivity": 11.15}, "structure": {"cell": {"a": 3.299, "c": 20.329}, "sites": [["W", "1a", 0, 0, 0], ["W", "2h", "1/3", "2/3", 0.3234], ["Se", "2g", 0, 0, 0.2415], ["Se", "2g", 0, 0, 0.4053], ["Se", "2h", "1/3", "2/3", 0.0819]], "relaxed_in": "r²SCAN+rVV10", "starting_structure": "a calculated one from the Alexandria database"}, "ground_state": {"method": "r²SCAN+rVV10", "program": "dft", "energy_above_hull_meV_per_atom": 9, "magnetic_order": "none"}, "notes_on_the_results": {"notes": ["Its lines under 50 cm⁻¹ aren't counted among the strongest, in the shares or in the efficiencies. They lie close to the laser's own line, and their areas go nearly as the inverse square of an unsure frequency. As calculated, and in percent of the strongest line above 50 cm⁻¹, those areas are 45 at 4, 10 at 19 and 5 at 29 cm⁻¹.", "In the vibration at 254 cm⁻¹, with the largest move of an atom taken as 0.1 Å, the first-order changes of length include +0.05 to +0.07 Å for W–Se (2.53 Å long).", "For the three strongest lines above 50 cm⁻¹, the sites with at least 15% of the kinetic energy are: Se3 (44%), Se1 (28%) and Se2 (28%) in the A1′ line at 254 cm⁻¹; Se3 (54%) and W1 (46%) in the E′ line at 248 cm⁻¹; W2 (46%), Se2 (27%) and Se1 (27%) in the E′ line at 248 cm⁻¹. An element's sites are numbered in the structure's order.", "With a least direct gap of only 1.63 eV in r²SCAN+rVV10, the Raman strengths are rough, and in our test a gap of 1.2 eV gave ZnO the wrong strongest line. They grow fast as a gap narrows, so any error in the gap shows in them, and a laser of 2.33 eV that is near the real gap, or above it, gives other strengths, by resonance.", "The lowest frequency is too near zero to tell whether the crystal would distort, since for such a vibration a real one under 20 cm⁻¹ can't be told from an imaginary one.", "The remaining notes are on the crystal's structure and ground state.", "In a separate calculation of its elastic constants at 0 K, a strain lowered the structure's energy, so it came out mechanically unstable. These values are for it undistorted.", "The crystal lies 9 meV per atom above another structure of this formula, a measured one (COD 9012193) in space group P6_3/mmc."]}, "run_times": {"this_property": ["r²SCAN+rVV10 finite-difference Γ-point phonons with their ground state (9 atoms, 128 k-points): 44 s on 16 vCPUs (AMD EPYC).", "r²SCAN DFPT permittivity and Born charges with their ground state (9 atoms, 128 k-points, 242-point k-mesh for the density and further k-points of its own for the field's response): 48 s on 16 vCPUs (AMD EPYC).", "r²SCAN DFPT Raman tensors and χ⁽²⁾ with their ground state (9 atoms, 98 k-points, 588-point k-mesh for the density and further k-points of its own for the field's response): 5.5 min on 16 vCPUs (AMD EPYC).", "Together these used 1.9 vCPU-hours."]}}